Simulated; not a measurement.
{"series": "Ions by the loss of Cl from MPhCl3, in the gas", "what_changes": "the central atom, M", "about": "These values are gathered from the members' own records, and the series may have further members that aren't given here. A pair of members is compared in the methods that have both. The methods disagree on it if two put it in opposite orders, each by more than any stated margin, and it's otherwise too close to tell if one is within that margin. Signs are counted likewise. A percentage is null where the mean size is within the margin. Agreement between methods doesn't show that they're right.", "quantities": [{"quantity": "the threshold at 0 K of dissociative attachment, with the electron on what is lost, in eV", "methods_and_checks": ["A threshold is the least energy that an electron has to bring for the parts at rest, with no barrier or resonance calculated, and a negative one means that the step gives out energy. Single points in PySCF, in a triple-zeta basis with diffuse functions (quadruple zeta for CCSD(T)), on ωB97X-D3(BJ) structures, with a shared spin–orbit shift and, unless the value is vertical, zero-point energy. A member may never have been made. Each ion has the lowest form that any start reached. Other isomers weren't searched for, and may lie lower. Thresholds of attachment aren't checked against measurements."], "members": [{"member": "e⁻ + TiPhCl3 → TiPhCl2 + Cl⁻", "ωB97M-V": 0.39, "PBE0-D3(BJ)": 0.6, "r²SCAN-D4": 0.88, "B2GP-PLYP-D3(BJ)": 0.82}, {"member": "e⁻ + ZrPhCl3 → ZrPhCl2 + Cl⁻", "ωB97M-V": 1.48, "PBE0-D3(BJ)": 1.53, "r²SCAN-D4": 1.55, "B2GP-PLYP-D3(BJ)": 1.64}, {"member": "e⁻ + HfPhCl3 → HfPhCl2 + Cl⁻", "ωB97M-V": 1.81, "PBE0-D3(BJ)": 1.82, "r²SCAN-D4": 1.83, "B2GP-PLYP-D3(BJ)": 1.93}, {"member": "e⁻ + VPhCl3 → VPhCl2 + Cl⁻", "ωB97M-V": -0.39, "PBE0-D3(BJ)": -0.16, "r²SCAN-D4": 0.18, "B2GP-PLYP-D3(BJ)": 0.15}, {"member": "e⁻ + SiPhCl3 → SiPhCl2 + Cl⁻", "ωB97M-V": 1.23, "PBE0-D3(BJ)": 1.1, "r²SCAN-D4": 1.03, "B2GP-PLYP-D3(BJ)": 1.17, "CCSD(T)": 1.22}, {"member": "e⁻ + GePhCl3 → GePhCl2 + Cl⁻", "ωB97M-V": 0.39, "PBE0-D3(BJ)": 0.39, "r²SCAN-D4": 0.31, "B2GP-PLYP-D3(BJ)": 0.45}, {"member": "e⁻ + SnPhCl3 → SnPhCl2 + Cl⁻", "ωB97M-V": 0.18, "PBE0-D3(BJ)": 0.17, "r²SCAN-D4": 0.09, "B2GP-PLYP-D3(BJ)": 0.19}], "agreement": {"margin": 0.05, "all methods": {"on_each_member's_sign": {"agree": 6, "disagree": 1}, "on_each_pair's_order": {"agree": 19, "disagree": 1, "too_close_to_tell": 1}}, "PBE0-D3(BJ) against ωB97M-V": {"on_each_member's_sign": {"agree": 7, "disagree": 0}, "on_each_pair's_order": {"agree": 20, "disagree": 0, "too_close_to_tell": 1}, "mean_difference": 0.0514, "mean_absolute_difference_as_percent_of_the_mean_size": 10.9, "mean_absolute_difference_in_changes_between_members_as_percent_of_their_mean_size": 15.6}, "r²SCAN-D4 against ωB97M-V": {"on_each_member's_sign": {"agree": 6, "disagree": 1}, "on_each_pair's_order": {"agree": 19, "disagree": 1, "too_close_to_tell": 1}, "mean_difference": 0.111, "mean_absolute_difference_as_percent_of_the_mean_size": 25.9, "mean_absolute_difference_in_changes_between_members_as_percent_of_their_mean_size": 36.1}, "B2GP-PLYP-D3(BJ) against ωB97M-V": {"on_each_member's_sign": {"agree": 6, "disagree": 1}, "on_each_pair's_order": {"agree": 19, "disagree": 0, "too_close_to_tell": 2}, "mean_difference": 0.18, "mean_absolute_difference_as_percent_of_the_mean_size": 23.5, "mean_absolute_difference_in_changes_between_members_as_percent_of_their_mean_size": 27.3}}}, {"quantity": "the threshold at 0 K of dissociative ionisation, in eV", "methods_and_checks": ["A threshold is the least energy that an electron has to bring for the parts at rest, with no barrier or resonance calculated, and a negative one means that the step gives out energy. Single points in PySCF, in a triple-zeta basis with diffuse functions (quadruple zeta for CCSD(T)), on ωB97X-D3(BJ) structures, with a shared spin–orbit shift and, unless the value is vertical, zero-point energy. A member may never have been made. Each ion has the lowest form that any start reached. Other isomers weren't searched for, and may lie lower. The check that follows covers only the members that are marked as within it. On 16 measured thresholds of dissociative ionisation (of halomethanes, three hydrides and three carbonyls), ωB97M-V is off by a mean of 0.25 eV (2.1%), which passes the limit of 3% that was set beforehand, as do its trends."], "members": [{"member": "e⁻ + TiPhCl3 → TiPhCl2⁺ (rearranged) + Cl + 2 e⁻", "note": "TiPhCl2⁺ has 1 new Ti–C contact at a bonding distance (2.28 Å) and 1 new Ti–H contact at a bonding distance (2.12 Å). So this value isn't comparable with an intact ion's.", "ωB97M-V": 11.67, "PBE0-D3(BJ)": 11.63, "r²SCAN-D4": 11.68, "B2GP-PLYP-D3(BJ)": 11.67}, {"member": "e⁻ + ZrPhCl3 → ZrPhCl2⁺ (rearranged) + Cl + 2 e⁻", "note": "ZrPhCl2⁺ has 1 new Zr–C contact at a bonding distance (2.45 Å) and 1 new Zr–H contact at a bonding distance (2.24 Å). So this value isn't comparable with an intact ion's.", "ωB97M-V": 11.77, "PBE0-D3(BJ)": 11.69, "r²SCAN-D4": 11.73, "B2GP-PLYP-D3(BJ)": 11.78}, {"member": "e⁻ + HfPhCl3 → HfPhCl2⁺ (rearranged) + Cl + 2 e⁻", "note": "HfPhCl2⁺ has 1 new Hf–C contact at a bonding distance (2.44 Å) and 1 new Hf–H contact at a bonding distance (2.22 Å). So this value isn't comparable with an intact ion's.", "ωB97M-V": 12.02, "PBE0-D3(BJ)": 11.94, "r²SCAN-D4": 11.99, "B2GP-PLYP-D3(BJ)": 12.02}, {"member": "e⁻ + VPhCl3 → VPhCl2⁺ (rearranged) + Cl + 2 e⁻", "note": "VPhCl2⁺ has 1 new V–C contact at a bonding distance (2.24 Å) and 1 new V–H contact at a bonding distance (2.08 Å). So this value isn't comparable with an intact ion's.", "ωB97M-V": 11.32, "PBE0-D3(BJ)": 11.28, "r²SCAN-D4": 11.29, "B2GP-PLYP-D3(BJ)": 11.28}, {"member": "e⁻ + SiPhCl3 → SiPhCl2⁺ + Cl + 2 e⁻", "ωB97M-V": 11.51, "PBE0-D3(BJ)": 11.46, "r²SCAN-D4": 11.47, "B2GP-PLYP-D3(BJ)": 11.41, "CCSD(T)": 11.55}, {"member": "e⁻ + GePhCl3 → GePhCl2⁺ + Cl + 2 e⁻", "ωB97M-V": 11.19, "PBE0-D3(BJ)": 11.12, "r²SCAN-D4": 11.13, "B2GP-PLYP-D3(BJ)": 11.11}, {"member": "e⁻ + SnPhCl3 → SnPhCl2⁺ + Cl + 2 e⁻", "ωB97M-V": 11.19, "PBE0-D3(BJ)": 11.08, "r²SCAN-D4": 11.13, "B2GP-PLYP-D3(BJ)": 11.08}], "agreement": {"margin": 0.05, "all methods": {"on_each_member's_sign": {"agree": 7, "disagree": 0}, "on_each_pair's_order": {"agree": 19, "disagree": 0, "too_close_to_tell": 2}}, "PBE0-D3(BJ) against ωB97M-V": {"on_each_member's_sign": {"agree": 7, "disagree": 0}, "on_each_pair's_order": {"agree": 20, "disagree": 0, "too_close_to_tell": 1}, "mean_difference": -0.0671, "mean_absolute_difference_as_percent_of_the_mean_size": 0.6, "mean_absolute_difference_in_changes_between_members_as_percent_of_their_mean_size": 8.0}, "r²SCAN-D4 against ωB97M-V": {"on_each_member's_sign": {"agree": 7, "disagree": 0}, "on_each_pair's_order": {"agree": 19, "disagree": 0, "too_close_to_tell": 2}, "mean_difference": -0.0357, "mean_absolute_difference_as_percent_of_the_mean_size": 0.3, "mean_absolute_difference_in_changes_between_members_as_percent_of_their_mean_size": 7.0}, "B2GP-PLYP-D3(BJ) against ωB97M-V": {"on_each_member's_sign": {"agree": 7, "disagree": 0}, "on_each_pair's_order": {"agree": 20, "disagree": 0, "too_close_to_tell": 1}, "mean_difference": -0.0457, "mean_absolute_difference_as_percent_of_the_mean_size": 0.4, "mean_absolute_difference_in_changes_between_members_as_percent_of_their_mean_size": 16.0}}}, {"quantity": "the threshold at 0 K of dissociative attachment, with the electron on what remains, in eV", "methods_and_checks": ["A threshold is the least energy that an electron has to bring for the parts at rest, with no barrier or resonance calculated, and a negative one means that the step gives out energy. Single points in PySCF, in a triple-zeta basis with diffuse functions (quadruple zeta for CCSD(T)), on ωB97X-D3(BJ) structures, with a shared spin–orbit shift and, unless the value is vertical, zero-point energy. A member may never have been made. Each ion has the lowest form that any start reached. Other isomers weren't searched for, and may lie lower. Thresholds of attachment aren't checked against measurements."], "members": [{"member": "e⁻ + TiPhCl3 → TiPhCl2⁻ + Cl", "ωB97M-V": 2.1, "PBE0-D3(BJ)": 2.35, "r²SCAN-D4": 2.79, "B2GP-PLYP-D3(BJ)": 2.65}, {"member": "e⁻ + ZrPhCl3 → ZrPhCl2⁻ + Cl", "note": "The singlet of ZrPhCl2⁻ lies too close to its triplet to be sure of its spin.", "ωB97M-V": 3.79, "PBE0-D3(BJ)": 3.71, "r²SCAN-D4": 3.74, "B2GP-PLYP-D3(BJ)": 3.97}, {"member": "e⁻ + HfPhCl3 → HfPhCl2⁻ + Cl", "ωB97M-V": 4.31, "PBE0-D3(BJ)": 4.34, "r²SCAN-D4": 4.36, "B2GP-PLYP-D3(BJ)": 4.36}, {"member": "e⁻ + VPhCl3 → VPhCl2⁻ + Cl", "note": "ωB97M-V lies 0.34 eV outside the other functionals' range for this value, so the main value is unsure. In smaller compounds of transition metals where it did so, CCSD(T) usually lay towards the others.", "ωB97M-V": 0.61, "PBE0-D3(BJ)": 0.94, "r²SCAN-D4": 1.51, "B2GP-PLYP-D3(BJ)": 1.19}, {"member": "e⁻ + SiPhCl3 → SiPhCl2⁻ + Cl", "ωB97M-V": 2.36, "PBE0-D3(BJ)": 2.41, "r²SCAN-D4": 2.48, "B2GP-PLYP-D3(BJ)": 2.39, "CCSD(T)": 2.35}, {"member": "e⁻ + GePhCl3 → GePhCl2⁻ + Cl", "ωB97M-V": 0.89, "PBE0-D3(BJ)": 0.99, "r²SCAN-D4": 0.98, "B2GP-PLYP-D3(BJ)": 0.95}, {"member": "e⁻ + SnPhCl3 → SnPhCl2⁻ + Cl", "ωB97M-V": 0.45, "PBE0-D3(BJ)": 0.51, "r²SCAN-D4": 0.49, "B2GP-PLYP-D3(BJ)": 0.38}], "agreement": {"margin": 0.05, "all methods": {"on_each_member's_sign": {"agree": 7, "disagree": 0}, "on_each_pair's_order": {"agree": 19, "disagree": 2}}, "PBE0-D3(BJ) against ωB97M-V": {"on_each_member's_sign": {"agree": 7, "disagree": 0}, "on_each_pair's_order": {"agree": 20, "disagree": 0, "too_close_to_tell": 1}, "mean_difference": 0.106, "mean_absolute_difference_as_percent_of_the_mean_size": 6.2, "mean_absolute_difference_in_changes_between_members_as_percent_of_their_mean_size": 8.9}, "r²SCAN-D4 against ωB97M-V": {"on_each_member's_sign": {"agree": 7, "disagree": 0}, "on_each_pair's_order": {"agree": 19, "disagree": 2}, "mean_difference": 0.263, "mean_absolute_difference_as_percent_of_the_mean_size": 13.4, "mean_absolute_difference_in_changes_between_members_as_percent_of_their_mean_size": 21.7}, "B2GP-PLYP-D3(BJ) against ωB97M-V": {"on_each_member's_sign": {"agree": 7, "disagree": 0}, "on_each_pair's_order": {"agree": 19, "disagree": 2}, "mean_difference": 0.197, "mean_absolute_difference_as_percent_of_the_mean_size": 10.5, "mean_absolute_difference_in_changes_between_members_as_percent_of_their_mean_size": 16.1}}}]}